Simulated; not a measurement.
{"formula": "W3MoSe4S4", "space_group": "P-6m2", "property": "phonon spectrum", "method": {"name": "harmonic phonons by finite displacements in r²SCAN+rVV10", "program": "The DFT code for the forces and phonopy 4.13 for the interpolation, with our own scripts for the force constants and sums", "known_error": "In our tests of r²SCAN on insulators without moments, the highest optical frequency at Γ, without any longitudinal shift, was typically 1.3% from the measured one (91 crystals) and the entropy at 298 K 1.2% (62), with nine in ten within about 6 and 4%, but one soft polar mode was 30% too low."}, "notes": ["The force constants are from frozen waves at 8 distinct wavevectors, on a superlattice that is at least 12 Å across.", "The LO–TO splitting is from Born charges and ε∞ found by perturbation theory with r²SCAN.", "The sums over the modes are given whether or not the crystal survives to each temperature, and leave out anharmonicity and thermal expansion.", "An instability between the calculated wavevectors could be missed, as could a weak one to a uniform strain.", "The Debye temperature is that of a Debye spectrum with the same mean frequency, and can lie far from the usual one, which rests on the sound waves.", "The dispersion's lines are in the reciprocal axes of the conventional cell, and run from Γ up to the wave that doubles the primitive cell. A point with * is interpolated, which is least sure for the lowest branches, and can make a real mode imaginary. At ζ = 0 the longitudinal modes have their shift for that direction.", "The values leave out spin–orbit coupling.", "The remaining notes are on the crystal's structure and ground state.", "With spin–orbit coupling a gap in r²SCAN+rVV10 is usually too narrow, so it needn't be nearer the real one than the gap without."], "caution": "Some of these results are doubtful; see the notes after them.", "values": {"has_imaginary_modes": null, "highest_frequency_cm-1": 429, "optical_frequencies_at_gamma_cm-1": [16, 16, 18, 18, 24, 24, 28, 31, 42, 172, 172, 177, 177, 247, 252, 252, 255, 290, 290, 290, 290, 293, 293, 315, 346, 346, 346, 346, 361, 420, 420, 429, 429], "frequencies_at_zone_boundary_cm-1": {"A": [9, 9, 10, 10, 15, 16, 22, 22, 23, 23, 38, 40, 172, 172, 177, 177, 247, 252, 252, 255, 290, 290, 290, 290, 293, 293, 315, 346, 346, 346, 346, 361, 420, 420, 429, 429], "M": [105, 116, 127, 127, 132, 132, 140, 140, 147, 163, 170, 170, 190, 199, 214, 221, 232, 241, 248, 268, 272, 291, 306, 308, 314, 314, 331, 331, 337, 337, 361, 361, 363, 363, 403, 403], "L": [105, 116, 127, 127, 132, 132, 140, 141, 147, 163, 170, 170, 190, 199, 214, 221, 232, 241, 248, 268, 272, 291, 306, 308, 314, 314, 331, 331, 337, 337, 361, 361, 363, 363, 403, 403]}, "dispersion_cm-1": {"(ζ, 0, 0)": {"ζ = 0": [0, 0, 0, 16, 16, 18, 18, 24, 24, 28, 31, 42, 172, 172, 177, 177, 247, 252, 253, 255, 290, 290, 290, 290, 293, 294, 315, 346, 346, 346, 346, 361, 420, 420, 429, 429], "ζ = 1/4": [71, 77, 81, 81, 82, 89, 93, 93, 120, 136, 136, 140, 182, 190, 207, 215, 228, 229, 251, 271, 287, 295, 303, 303, 304, 328, 328, 335, 339, 339, 349, 349, 386, 386, 410, 410], "ζ = 1/2": [105, 116, 127, 127, 132, 132, 140, 140, 147, 163, 170, 170, 190, 199, 214, 221, 232, 241, 248, 268, 272, 291, 306, 308, 314, 314, 331, 331, 337, 337, 361, 361, 363, 363, 403, 403]}, "(ζ, ζ, 0)": {"ζ = 0": [0, 0, 0, 16, 16, 18, 18, 24, 24, 28, 31, 42, 172, 172, 177, 177, 247, 252, 253, 255, 290, 290, 290, 290, 293, 294, 315, 346, 346, 346, 346, 361, 420, 420, 429, 429], "ζ = 1/3*": [107, 131, 136, 141, 141, 147, 148, 150, 152, 172, 177, 177, 204, 213, 216, 217, 224, 227, 259, 262, 263, 286, 300, 315, 327, 327, 341, 341, 345, 345, 348, 348, 349, 349, 393, 393], "ζ = 1/2": [105, 116, 127, 127, 132, 132, 140, 140, 147, 163, 170, 170, 190, 199, 214, 221, 232, 241, 248, 268, 272, 291, 306, 308, 314, 314, 331, 331, 337, 337, 361, 361, 363, 363, 403, 403]}, "(0, 0, ζ)": {"ζ = 0": [0, 0, 0, 16, 16, 18, 18, 24, 24, 28, 31, 42, 172, 172, 177, 177, 247, 252, 252, 255, 290, 290, 290, 290, 293, 293, 315, 346, 346, 346, 346, 361, 420, 420, 429, 429], "ζ = 1/4*": [5, 5, 8, 13, 13, 20, 20, 23, 24, 24, 35, 41, 172, 172, 177, 177, 247, 252, 252, 255, 290, 290, 290, 290, 293, 293, 315, 346, 346, 346, 346, 361, 420, 420, 429, 429], "ζ = 1/2": [9, 9, 10, 10, 15, 16, 22, 22, 23, 23, 38, 40, 172, 172, 177, 177, 247, 252, 252, 255, 290, 290, 290, 290, 293, 293, 315, 346, 346, 346, 346, 361, 420, 420, 429, 429]}}, "density_of_states": {"bin_width_cm-1": 25, "percent_of_modes": [0, 2, 3, 4, 8, 12, 5, 4, 8, 5, 7, 5, 9, 14, 8, 2, 5, 0]}, "mean_frequency_cm-1": 240, "mean_frequency_by_element_cm-1": {"W": 171, "Mo": 244, "Se": 201, "S": 329}, "debye_temperature_of_the_mean_frequency_K": 460, "widest_gap_cm-1": 0, "zero_point_energy_meV_per_atom": 44.6, "vibrational_free_energy_meV_per_atom": {"50 K": 44, "100 K": 42, "200 K": 29, "298 K": 7, "600 K": -102, "1000 K": -305}, "vibrational_entropy_J_per_K_mol_atoms": {"50 K": 1.9, "100 K": 7.0, "200 K": 17.6, "298 K": 25.9, "600 K": 42.2, "1000 K": 54.7}, "isochoric_heat_capacity_J_per_K_mol_atoms": {"50 K": 4.1, "100 K": 11.1, "200 K": 19.2, "298 K": 22.0, "600 K": 24.2, "1000 K": 24.7}, "isochoric_specific_heat_at_298_K_J_per_g_K": 0.242, "mean_on_site_force_constant_N_per_m": {"W": 408, "Mo": 383, "Se": 208, "S": 215}, "rms_displacement_along_one_axis_at_298_K_Å": null, "rms_displacement_along_one_axis_at_0_K_Å": null, "rms_displacement_by_axis_at_298_K_Å": null}, "structure": {"cell": {"a": 3.232, "c": 25.639}, "sites": [["W", "1a", 0, 0, 0], ["W", "2h", "1/3", "2/3", 0.2501], ["Mo", "1b", 0, 0, 0.5], ["Se", "2h", "1/3", "2/3", 0.0659], ["Se", "2h", "1/3", "2/3", 0.4344], ["S", "2g", 0, 0, 0.19], ["S", "2g", 0, 0, 0.3103]], "relaxed_in": "r²SCAN+rVV10", "starting_structure": "a calculated one from the Alexandria database"}, "ground_state": {"method": "r²SCAN+rVV10", "program": "dft", "energy_above_hull_meV_per_atom": 14, "magnetic_order": "none"}, "notes_on_the_results": {"notes": ["The optical frequencies at Γ are without the shift of the longitudinal modes, which takes none above the highest.", "The zone's boundary is listed only where a wave doubles the cell. The softest mode there has 62% of its kinetic energy on W, 28% on Se and 10% on S, and moves the atoms mostly perpendicular to c.", "The spectrum has no gap wider than 6 cm⁻¹.", "A mode at Γ or on the zone's boundary is too soft, beside the calculation's noise, to be sure of its frequency or that it's real, so the displacements are unsettled and may be far off, and the sums at 50 to 200 K are less sure than the rest.", "The remaining notes are on the crystal's structure and ground state.", "The crystal's relaxation began in space group P3m1 with 12 atoms in the primitive cell, and ended within 0.03 Å of the higher symmetry of space group P-6m2.", "At its size, the gap in r²SCAN+rVV10 is typically 20 to 40% too narrow, by our tests, and can be under half the real one."]}, "run_times": {"this_property": ["r²SCAN+rVV10 single point (12 atoms, 384 k-points): 43 s on 4 vCPUs (AMD EPYC).", "r²SCAN+rVV10 single point, 87 runs: from 32 s (12 atoms, 384 k-points) to 3.6 min (48 atoms, 96 k-points) on 16 vCPUs (AMD EPYC), summing to 2.6 h.", "r²SCAN DFPT permittivity and Born charges with their ground state (12 atoms, 200 k-points, further k-points of its own for the field's response): 44 s on 16 vCPUs (AMD EPYC).", "phonopy, phonon spectrum and thermal properties from given force constants (12 atoms): 3 s on 4 vCPUs (AMD EPYC).", "phonopy, phonon density of states from given force constants (12 atoms): 3 s on 4 vCPUs (AMD EPYC).", "phonopy, phonon dispersion from given force constants (12 atoms): 2 s on 4 vCPUs (AMD EPYC).", "Together these used 41 vCPU-hours."]}}